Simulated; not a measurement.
{"material": "RuAl(110) on HfN(001) (rock salt structure)", "family": "metal films on conducting carbides and nitrides", "design": {"metal": "RuAl(110)", "substrate": "HfN(001)"}, "interface": "RuAl(110) on HfN(001) (rock salt structure)", "metal_structure": "caesium chloride", "model": "A clean film on a clean face, at 0 K. It is strained to a common cell with at least six of its atoms to a layer, and never to a smaller one or a multiple of that, even where the two lattices match, so it usually meets the face at many different sites. The work of adhesion is the work to part them, or twice the metal's surface energy if that is less. The contact angle follows from it by the Young–Dupré equation.", "method": "r²SCAN+rVV10 with PAW at 450 eV, in the DFT code. The learned potential PET-MAD searched for the face's reconstruction and the film's placing, and DFT relaxed the lowest that it found, with the ceramic's lower half held and the film's outer layers rigid. There is no dipole correction. Each material's crystal and surface energy, and an insulator's band edges, were calculated once beforehand, and aren't among this design's timed runs.", "check_against_measurements": {"summary": "The work of adhesion was compared with published wetting, mostly read at second hand (Samsonov 1980, Xiao 1996, Nicholas 1998, Frage 2002, and others). Nearly all is of liquid drops, whose works were divided by 0.78, the median ratio of the liquids' measured tensions to the calculated surface energies. Only six pairs on these crystals were scored, too few for a verdict. Changes between Ag, Cu, Co and Ni on TiN were 0.89 J/m² off, against 1.68 for predicting none. The one change of substrate was 2.7 J/m² off, against a single doubtful angle for Co on ZrN, so the least change is supported only for a change of metal. On TiN and TiC, Ag, Cu, Co and Sn came out 0.5 to 1.2 J/m² too high. Pairs that reacted in the laboratory or were disputed were left out, though some are allowed here, such as Co on TiC. The angle was not scored, and the height is unchecked. Those six are all on the rock salt structure. Two that were found later, Cu on Mo₂C and Ag on Ti₂SnC, were missed by 0.1 and 0.2 J/m². The second was calculated to wet fully, so its value is just twice silver's surface energy. The other structures are unchecked, as are films of Sb, Bi and compounds.", "properties": {"work of adhesion": {"bar": "missed, with an error in a change of 1.30 J/m² where at most 0.45 was allowed, on 4 independent changes where 8 were needed", "least_change_taken_as_resolved": "1.5 J/m²"}}}, "warnings": ["The film is perfectly ordered, and none of its elements is let gather at a face. Its contact angle is only formal."], "work_of_adhesion_J_per_m2": 3.39, "work_to_part_J_per_m2": 3.39, "work_to_part_before_sides_relax_J_per_m2": 5.09, "work_to_part_by_PET_MAD_J_per_m2": 2.47, "given_back_as_sides_relax_J_per_m2": {"film": 0.73, "ceramic": 0.97}, "contact_angle_degrees": 75, "metal_surface_energy_J_per_m2": 2.7, "ceramic_surface_energy_mean_of_both_faces_J_per_m2": 2.04, "first_layer_above_highest_ceramic_atom_angstrom": 2.4, "first_layer_to_nearest_ceramic_atom": {"Al–N": {"least_angstrom": 2.71, "mean_angstrom": 3.2, "film_atoms": 5, "film_atoms_near_the_least": 1, "near_means_within_angstrom": 0.35}, "Al–Hf": {"least_angstrom": 2.85, "mean_angstrom": 2.95, "film_atoms": 5, "film_atoms_near_the_least": 4, "near_means_within_angstrom": 0.35}, "Ru–N": {"least_angstrom": 2.2, "mean_angstrom": 2.87, "film_atoms": 5, "film_atoms_near_the_least": 2, "near_means_within_angstrom": 0.35}, "Ru–Hf": {"least_angstrom": 2.62, "mean_angstrom": 2.73, "film_atoms": 5, "film_atoms_near_the_least": 5, "near_means_within_angstrom": 0.35}}, "in_the_top_angstrom_of_a_cell_of_the_bare_face": "1 N and 1 Hf", "area_angstrom2": 61.2, "film_principal_strains": [0.0174, -0.0408], "angle_as_laid_between_film_shortest_in_plane_bond_and_face_shortest_repeat_degrees": 7.1, "k_mesh": [4, 3, 1], "crystals": ["RuAl is indexed in Pm-3m, with a = 2.977 Å, as DFT relaxed it. It started from the Crystallography Open Database's entry 1527371, which PET-MAD relaxed first."], "structure_relaxed_by_PET_MAD": {"cell_angstrom": [[3.193, 6.385, 0.0], [-6.385, 6.385, 0.0], [0.0, 0.0, 26.954]], "elements": ["N", "N", "N", "N", "N", "N", "Hf", "Hf", "Hf", "Hf", "Hf", "Hf", "N", "N", "N", "N", "N", "N", "Hf", "Hf", "Hf", "Hf", "Hf", "Hf", "N", "N", "N", "N", "N", "N", "Hf", "Hf", "Hf", "Hf", "Hf", "Hf", "N", "N", "N", "N", "N", "N", "Hf", "Hf", "Hf", "Hf", "Hf", "Hf", "Al", "Al", "Al", "Al", "Al", "Ru", "Ru", "Ru", "Ru", "Ru", "Al", "Al", "Al", "Al", "Al", "Ru", "Ru", "Ru", "Ru", "Ru", "Al", "Al", "Al", "Al", "Al", "Ru", "Ru", "Ru", "Ru", "Ru", "Al", "Al", "Al", "Al", "Al", "Ru", "Ru", "Ru", "Ru", "Ru"], "positions_angstrom": [[-1.596, 4.788, 5.5], [-1.596, 7.981, 5.5], [-1.596, 11.174, 5.5], [-4.789, 7.981, 5.5], [1.596, 4.788, 5.5], [1.596, 7.981, 5.5], [0.0, 9.578, 5.663], [-3.192, 6.385, 5.663], [-3.192, 9.578, 5.663], [-3.192, 12.77, 5.663], [0.0, 3.192, 5.663], [0.0, 6.385, 5.663], [-3.193, 3.193, 7.816], [-3.193, 6.385, 7.816], [-3.193, 9.578, 7.816], [0.0, 0.0, 7.816], [-0.0, 3.193, 7.816], [-0.0, 6.385, 7.816], [-1.596, 4.789, 7.816], [-1.596, 7.982, 7.816], [-4.789, 4.789, 7.816], [-4.789, 7.982, 7.816], [1.596, 4.789, 7.816], [-1.596, 1.596, 7.816], [-1.596, 4.8, 10.19], [-1.596, 7.972, 10.189], [-4.784, 4.796, 10.168], [-4.785, 7.978, 10.174], [1.593, 4.794, 10.18], [-1.6, 1.591, 10.164], [-3.195, 3.192, 10.08], [-3.21, 6.383, 10.104], [-3.199, 9.586, 10.07], [-0.002, 0.0, 10.098], [0.002, 3.183, 10.07], [0.012, 6.39, 10.103], [-0.0, 9.575, 12.24], [-3.188, 6.394, 12.349], [-3.212, 9.575, 12.186], [3.193, 6.387, 12.233], [0.015, 3.195, 12.188], [-0.008, 6.378, 12.35], [-1.577, 4.752, 12.508], [-1.622, 8.023, 12.512], [-1.613, 11.216, 12.638], [-4.819, 8.054, 12.648], [1.62, 4.721, 12.634], [1.605, 7.941, 12.642], [-0.005, 9.574, 14.915], [-1.981, 13.37, 15.25], [-3.822, 17.237, 15.208], [0.62, 14.667, 15.209], [-4.424, 12.146, 15.249], [-0.215, 6.849, 14.542], [-2.269, 10.772, 15.101], [-4.132, 14.746, 15.105], [0.194, 12.293, 14.54], [-1.601, 15.951, 15.142], [-5.445, 14.026, 17.155], [-0.956, 11.491, 17.153], [-2.884, 15.325, 17.272], [1.59, 12.76, 17.093], [-3.515, 10.189, 17.271], [-1.236, 8.9, 17.184], [-3.202, 12.757, 17.28], [1.223, 10.234, 17.184], [-0.622, 14.012, 17.25], [-2.583, 17.889, 17.251], [-0.007, 9.562, 19.349], [-1.923, 13.393, 19.349], [-3.838, 17.224, 19.349], [0.631, 14.67, 19.349], [-4.477, 12.116, 19.349], [-0.327, 7.008, 19.349], [-2.242, 10.839, 19.349], [-4.158, 14.67, 19.349], [0.312, 12.116, 19.349], [-1.604, 15.947, 19.349], [-5.435, 14.032, 21.454], [-0.965, 11.477, 21.454], [-2.881, 15.309, 21.454], [1.589, 12.754, 21.454], [-3.519, 10.2, 21.454], [-1.284, 8.923, 21.454], [-3.2, 12.754, 21.454], [1.27, 10.2, 21.454], [-0.646, 14.032, 21.454], [-2.561, 17.863, 21.454]]}, "structure_relaxed_by_DFT": {"cell_angstrom": [[3.193, 6.385, 0.0], [-6.385, 6.385, 0.0], [0.0, 0.0, 26.954]], "elements": ["N", "N", "N", "N", "N", "N", "Hf", "Hf", "Hf", "Hf", "Hf", "Hf", "N", "N", "N", "N", "N", "N", "Hf", "Hf", "Hf", "Hf", "Hf", "Hf", "N", "N", "N", "N", "N", "N", "Hf", "Hf", "Hf", "Hf", "Hf", "Hf", "N", "N", "N", "N", "N", "N", "Hf", "Hf", "Hf", "Hf", "Hf", "Hf", "Al", "Al", "Al", "Al", "Al", "Ru", "Ru", "Ru", "Ru", "Ru", "Al", "Al", "Al", "Al", "Al", "Ru", "Ru", "Ru", "Ru", "Ru", "Al", "Al", "Al", "Al", "Al", "Ru", "Ru", "Ru", "Ru", "Ru", "Al", "Al", "Al", "Al", "Al", "Ru", "Ru", "Ru", "Ru", "Ru"], "positions_angstrom": [[-1.596, 4.788, 5.5], [-1.596, 7.981, 5.5], [-1.596, 11.174, 5.5], [-4.789, 7.981, 5.5], [1.596, 4.788, 5.5], [1.596, 7.981, 5.5], [0.0, 9.578, 5.663], [-3.192, 6.385, 5.663], [-3.192, 9.578, 5.663], [-3.192, 12.77, 5.663], [0.0, 3.192, 5.663], [0.0, 6.385, 5.663], [-3.193, 3.193, 7.816], [-3.193, 6.385, 7.816], [-3.193, 9.578, 7.816], [0.0, 0.0, 7.816], [0.0, 3.193, 7.816], [0.0, 6.385, 7.816], [-1.596, 4.789, 7.816], [-1.596, 7.982, 7.816], [-4.789, 4.789, 7.816], [-4.789, 7.982, 7.816], [1.596, 4.789, 7.816], [-1.596, 1.596, 7.816], [-1.598, 4.797, 10.168], [-1.596, 7.972, 10.167], [-4.79, 4.794, 10.142], [-4.79, 7.977, 10.15], [1.596, 4.793, 10.151], [-1.597, 1.59, 10.142], [-3.194, 3.192, 10.056], [-3.21, 6.382, 10.087], [-3.2, 9.586, 10.046], [-0.0, 0.0, 10.076], [0.006, 3.183, 10.047], [0.015, 6.387, 10.088], [-0.002, 9.576, 12.197], [-3.185, 6.375, 12.285], [-3.214, 9.562, 12.15], [3.192, 6.385, 12.216], [0.018, 3.207, 12.153], [-0.011, 6.394, 12.282], [-1.579, 4.747, 12.467], [-1.618, 8.023, 12.468], [-1.601, 11.191, 12.586], [-4.809, 8.035, 12.588], [1.614, 4.735, 12.58], [1.599, 7.962, 12.586], [-0.003, 9.57, 14.905], [-1.984, 13.376, 15.22], [-3.847, 17.22, 15.189], [0.653, 14.677, 15.192], [-4.413, 12.135, 15.222], [-0.166, 6.777, 14.444], [-2.278, 10.761, 15.08], [-4.119, 14.751, 15.085], [0.16, 12.352, 14.451], [-1.597, 15.946, 15.095], [-5.432, 14.012, 17.135], [-0.961, 11.5, 17.131], [-2.88, 15.322, 17.246], [1.591, 12.756, 17.098], [-3.513, 10.191, 17.247], [-1.225, 8.921, 17.172], [-3.197, 12.756, 17.248], [1.218, 10.208, 17.171], [-0.612, 14.011, 17.208], [-2.59, 17.888, 17.209], [-0.004, 9.564, 19.306], [-1.92, 13.396, 19.306], [-3.836, 17.227, 19.306], [0.634, 14.672, 19.306], [-4.474, 12.118, 19.306], [-0.324, 7.01, 19.306], [-2.239, 10.841, 19.306], [-4.155, 14.672, 19.306], [0.315, 12.118, 19.306], [-1.601, 15.95, 19.306], [-5.432, 14.034, 21.412], [-0.962, 11.48, 21.412], [-2.878, 15.311, 21.412], [1.592, 12.757, 21.412], [-3.516, 10.203, 21.412], [-1.282, 8.926, 21.412], [-3.197, 12.757, 21.412], [1.273, 10.203, 21.412], [-0.643, 14.034, 21.412], [-2.558, 17.865, 21.412]]}, "notes_on_the_results": {"warnings": ["The ceramic's top, from which the height is taken, is at its highest Hf, and 0.21 Å above the bare face's. Of the atoms in its outer 1 Å, 6 of 6 Hf have risen by 0.24 to 0.36 Å and 4 of 6 N have sunk by 0.17 to 0.23 Å. The rest have kept their heights within 0.1 Å."]}, "run_times": ["search of a film's placings with PET-MAD (88 atoms): 42 s on 16 vCPUs (Intel Xeon).", "r²SCAN+rVV10 relaxation of a slab, 5 runs (40 to 88 atoms): 37 to 700 s each on 16 vCPUs (AMD EPYC, Intel Xeon)."]}